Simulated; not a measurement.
{"formula": "CuFe(PO4)2", "space_group": "P2_1/m", "property": "magnetic ground state among collinear orders", "method": {"name": "r²SCAN+U (U = 3 eV on Cu and 2.5 eV on Fe)", "program": "dft", "known_error": "On oxides and halides with a U in our tests, it told rightly whether a magnet has a net moment or is an antiferromagnet in 158 of 184, missed measured ordered moments by 0.3 μB on average, and gave an order to 10 of 11 that really have none. Its competing phases and elements may have used one too. Put on one zero, their energies agreed within 0.13 meV per atom in nine of ten, but about one magnetic run in fifty ended in another state."}, "notes": ["The moments are spins alone, and a site's is that within a sphere whose radius is about 0.4 of its atom's shortest bond.", "A label such as O1 counts that element's sites, in the structure's order.", "In our tests on oxides, the gap in r²SCAN with a U missed measured ones by 0.5 eV on average, and was about as often too wide as too narrow."], "caution": "Some of these results are doubtful; see the notes after them.", "structure": {"cell": {"a": 4.921, "b": 5.89, "c": 10.001, "beta": 95.53}, "sites": [["Cu", "2e", 0.1466, 0.25, 0.1932], ["Fe", "2e", 0.444, 0.25, 0.7071], ["P", "2e", 0.6153, 0.25, 0.3996], ["P", "2e", 0.948, 0.25, 0.8932], ["O", "2e", 0.2446, 0.25, 0.8716], ["O", "2e", 0.2989, 0.25, 0.3646], ["O", "2e", 0.6514, 0.25, 0.5522], ["O", "2e", 0.9034, 0.25, 0.0429], ["O", "4f", 0.2279, 0.556, 0.1796], ["O", "4f", 0.2623, 0.5379, 0.6607]], "relaxed_in": "r²SCAN+U (U = 3 eV on Cu and 2.5 eV on Fe)", "starting_structure": "a calculated one from the Materials Project"}, "values": {"magnetic_order": "antiferromagnetic", "kind_of_order_is_decided_in_this_method": true, "net_moment_μB_per_formula_unit": 0.0, "site_moments_μB": {"Cu": [0.04, -0.04], "Fe": [3.98, -3.98], "O1": [0.06, -0.06], "O3": [0.07, -0.07], "O6": [0.08, -0.08]}, "list_of_orders": [{"order": "the ground state's order (spins opposed in all of the Fe–Fe pairs at 4.92 Å, half at 5.17 Å and half at 6.51 Å)", "energy_meV_per_magnetic_atom": -15.7}, {"order": "spins opposed in none of the Fe–Fe pairs at 4.92 Å, half at 5.17 Å and half at 6.51 Å", "energy_meV_per_magnetic_atom": -14.8}, {"order": "parallel spins", "energy_meV_per_magnetic_atom": 0}, {"order": "spins opposed in all of the Fe–Fe pairs at 4.92 Å, none at 5.17 Å and all at 6.51 Å", "energy_meV_per_magnetic_atom": 1.2}]}, "ground_state": {"method": "r²SCAN+U", "program": "dft", "energy_above_hull_meV_per_atom": 90}, "notes_on_the_results": {"notes": ["By their coarse meshes of k-points, the list's energies can be several meV off.", "Spins are opposed in all of the Fe–Fe pairs at 4.92 Å and in half at 5.16 Å. The spins form alternating (1 1 −1) layers, 3.6 Å apart.", "This is the lowest state found from 26 collinear starts. The list's distances and energies, per Fe, are from rougher runs with fewer k-points, on the structure relaxed from parallel spins. With the two compared states relaxed and with the full k-points, this state lies 18.3 meV per Fe below parallel spins. The list leaves out further states, from +1.6 up.", "The electrons with a U may settle in several states, and this is the lowest that a search found in this cell."]}}